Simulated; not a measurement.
{"formula": "MoSeS", "space_group": "P6_3mc", "property": "lattice thermal conductivity", "of": {"temperature_K": 300}, "method": {"name": "the phonons' Boltzmann equation with three-phonon, four-phonon and isotope scattering, and wave-like tunnelling between branches, on forces from r²SCAN+rVV10", "program": "The DFT code, phono3py 4.13 and FourPhonon 1.3, with our own scripts for the force constants", "known_error": "In our test of r²SCAN+rVV10 near 300 K on 14 crystals of layers or chains, and none of molecules, it was typically a factor of 1.4 from the measured value, and mostly too high."}, "notes": ["Se and S are ordered here on sites with like surroundings, over which a real sample may mix them at random. The conductivity is the ordered model's. Scattering by disorder is left out, so the disordered alloy's may be several times lower, above all where it mixes unlike masses.", "The conductivity is a mean over directions, for the perfect lattice as it is at 0 K, whether or not that survives to this temperature.", "The force constants were fitted to the forces in 124 randomly displaced supercells, with Born charges found by perturbation theory with r²SCAN.", "Across weak bonds the value is the least sure: in three layered crystals, other random supercells moved it by 11 to 24%, and the ratio of the best direction to the worst by up to 37%.", "The strongest bonds set the cubic forces' share, which says little of a loosely held atom.", "The carriers' medians are weighted by the heat that each mode carries, and that of the free path needn't be the product of the other two. These medians follow whichever modes still carry the heat, so more scattering can raise them.", "The carriers' speed along a direction is only its part that way, and the figures that name no direction are of the mean.", "Branches are counted from the lowest at each wavevector.", "The phonons' mesh has 2,205 wavevectors, and a listed mode's share of the heat is that of all its equivalent wavevectors together. The modes nearest Γ also stand for the longer waves that the mesh misses, so their shares, and those of the lowest frequencies, depend on the mesh.", "The grains' walls are taken to scatter every phonon.", "Wavevectors q are in the reciprocal axes of the conventional cell."], "caution": "The crystal's structure or ground state is in some doubt; see the notes after the results.", "structure": {"cell": {"a": 3.238, "c": 12.733}, "sites": [["Mo", "2b", "1/3", "2/3", 0], ["Se", "2b", "1/3", "2/3", 0.367], ["S", "2b", "1/3", "2/3", 0.6195]], "relaxed_in": "r²SCAN+rVV10", "starting_structure": "a calculated one from the Open Quantum Materials Database"}, "values": {"conductivity_W_per_m_K": 46, "conductivity_by_axis_W_per_m_K": {"a": 68, "b": 68, "c": 3.4}, "isotopically_pure_conductivity_W_per_m_K": 53, "conductivity_in_100_nm_grains_W_per_m_K": 19, "lattice_thermal_diffusivity_mm2_per_s": 24, "isochoric_heat_capacity_MJ_per_m3_K": 1.89, "heat_carriers": {"median_free_path_nm": 140, "median_speed_km_per_s": 3.1, "median_lifetime_ps": 35, "percent_of_heat_capacity_that_carries_half_the_heat": 4.2}, "heat_carriers_along_the_best_direction": {"median_speed_km_per_s": 2.7, "median_lifetime_ps": 35, "percent_of_heat_capacity_that_carries_half_the_heat": 2.6}, "heat_carriers_along_the_worst_direction": {"median_speed_km_per_s": 1.5, "median_lifetime_ps": 94, "percent_of_heat_capacity_that_carries_half_the_heat": 0.14}, "frequency_below_which_heat_is_carried_cm-1": {"50%": 83, "90%": 143}, "percent_of_heat_by_frequency_cm-1": {"0 to 40": 17, "40 to 60": 14, "60 to 80": 17, "80 to 100": 20, "100 to 120": 12, "120 to 140": 9, "140 to 160": 7, "over 160": 5}, "percent_of_heat_by_branch": {"1": 18, "2": 16, "3": 15, "4": 15, "5": 19, "6": 14, "7 to 18": 2}, "modes_that_carry_the_most_heat": [{"branch": 4, "at": "q = (1/21, 0, 1/5)", "equivalent_wavevectors": 12, "frequency_cm-1": 36, "speed_km_per_s": 5.7, "lifetime_ps": 140, "percent_of_heat": 3.0}, {"branch": 3, "at": "q = (1/21, 0, 0)", "equivalent_wavevectors": 6, "frequency_cm-1": 34, "speed_km_per_s": 5.9, "lifetime_ps": 160, "percent_of_heat": 2.1}, {"branch": 5, "at": "q = (1/21, 0, 2/5)", "equivalent_wavevectors": 12, "frequency_cm-1": 39, "speed_km_per_s": 5.0, "lifetime_ps": 94, "percent_of_heat": 1.4}, {"branch": 5, "at": "q = (1/21, 1/21, 1/5)", "equivalent_wavevectors": 12, "frequency_cm-1": 59, "speed_km_per_s": 5.5, "lifetime_ps": 76, "percent_of_heat": 1.4}, {"branch": 2, "at": "q = (1/21, 0, 1/5)", "equivalent_wavevectors": 12, "frequency_cm-1": 23, "speed_km_per_s": 3.4, "lifetime_ps": 140, "percent_of_heat": 1.2}, {"branch": 5, "at": "q = (2/21, 1/21, 1/5)", "equivalent_wavevectors": 24, "frequency_cm-1": 86, "speed_km_per_s": 5.0, "lifetime_ps": 41, "percent_of_heat": 1.2}, {"branch": 5, "at": "q = (2/21, 1/21, 2/5)", "equivalent_wavevectors": 24, "frequency_cm-1": 87, "speed_km_per_s": 4.9, "lifetime_ps": 40, "percent_of_heat": 1.1}, {"branch": 5, "at": "q = (1/21, 1/21, 2/5)", "equivalent_wavevectors": 12, "frequency_cm-1": 61, "speed_km_per_s": 5.3, "lifetime_ps": 64, "percent_of_heat": 1.0}], "heat_capacity_weighted_anharmonic_linewidth_percent_of_frequency": 0.24, "cubic_forces_at_classical_thermal_displacements_percent_of_harmonic": 12, "four_phonon_percent_of_heat_carrying_phonons_scattering": 2, "tunnelling_percent_of_conductivity": 0}, "ground_state": {"method": "r²SCAN+rVV10", "program": "dft", "energy_above_hull_meV_per_atom": 6, "magnetic_order": "none"}, "notes_on_the_results": {"notes": ["The conductivity would be 2% higher without four-phonon scattering, and 21% lower in the relaxation-time approximation.", "Our own correction for the longest sound waves, which phono3py's mesh samples poorly, gives 4% of the conductivity.", "A separate calculation of its harmonic spectrum, by frozen waves, found no imaginary mode at its own wavevectors.", "The remaining notes are on the crystal's structure and ground state.", "At its size, the gap in r²SCAN+rVV10 is typically 20 to 40% too narrow, by our tests, and can be under half the real one."]}, "run_times": {"this_property": ["Drawing of randomly displaced supercells: 1 s on 4 vCPUs (Intel Xeon).", "r²SCAN+rVV10 single point, 94 runs: from 6 s (24 atoms, 18 k-points) to 17 s (30 atoms, 20 k-points) on 16 vCPUs (AMD EPYC), summing to 17 min.", "r²SCAN+rVV10 single point, 34 runs: from 8 s (18 atoms, 20 k-points) to 19 s (24 atoms, 15 k-points) on 4 vCPUs (AMD EPYC), summing to 7.0 min.", "r²SCAN DFPT permittivity and Born charges with their ground state (6 atoms, 243 k-points, 243-point k-mesh for the density and further k-points of its own for the field's response): 13 s on 4 vCPUs (AMD EPYC).", "phono3py and FourPhonon, phonon Boltzmann transport with three-phonon scattering and randomly sampled four-phonon processes, after a fit of force constants to given forces (6 atoms, 2,205 three-phonon q-points): 3.5 min on 16 vCPUs (AMD EPYC).", "Together these used 5.9 vCPU-hours."]}}